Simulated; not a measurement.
{"subject": "2H-WSe₂ with P on 2.08% of the Se sites (6.7×10²⁰ cm⁻³)", "series": ["Dopants on 2.08% of the Se sites of 2H-WSe₂ (6.7×10²⁰ cm⁻³)", "P on Se in 2H-WSe₂"], "host": {"name": "2H-WSe₂", "space_group": "P6_3/mmc", "conventional_vectors_ang": {"a": [3.3, 0.0, 0.0], "b": [-1.65, 2.858, 0.0], "c": [0.0, 0.0, 13.151]}, "about": "Its lattice was relaxed beforehand in our DFT code, with r²SCAN+rVV10. It's the bulk layered crystal, and not a monolayer. Where the cell has several layers, only one holds a dopant.", "conduction_edge_at": "0.54 of the way from Γ to K", "valence_edge_at": "Γ"}, "cell": {"about": "One neutral dopant in a periodic cell with the undoped lattice, so the dopants form an ordered array, all of them substitutional, with no pairs, clusters or compensating defects. It doesn't show whether so much can be dissolved, or how much of it would be active in a real sample. In particular, one neutral dopant can't form a negative DX centre by taking another's electron.", "formula": "W24Se47P", "nearest_dopants_apart_ang": 11.4, "vectors_ang": [[-9.9, -5.716, 0.0], [-9.9, 5.716, 0.0], [0.0, 0.0, -13.151]]}, "structure": {"method": "r²SCAN+rVV10 in VASP 6.6.1 (our patched build), on a k-mesh of 3×3×3, through Γ, with our own optimiser. PBEsol first relaxed 6 starts with no symmetry in a cell of 72 atoms: the dopant on its site, with its neighbours moved out or in, with a bond broken in either of two ways, and shaken. r²SCAN+rVV10 then relaxed the lowest few there, each with the symmetry that it nearly had, and the best once more with no symmetry and a bond stretched. A form with less symmetry is taken only if it's lower by about 0.03 eV. In r²SCAN+rVV10, a dopant whose valence differs from the replaced atom's began with a moment, and unless one is given lost it, or was lower without it. A hybrid's own relaxation, which wasn't run, might trap a carrier that this leaves free.", "site": "Se site, beside 3 W", "point_group": "3m", "keeps_the_site's_symmetry": true, "dopant's_move_ang": 0.13, "bonds_ang": ["W 2.419", "W 2.419", "W 2.419"], "the_replaced_atom's_bonds_ang": ["W 2.533", "W 2.533", "W 2.533"], "atoms_near_the_dopant_ang": ["P 0.000 0.000 0.000", "W -1.620 -0.936 1.533", "W 0.000 1.871 1.533", "W 1.620 -0.936 1.533", "Se 0.000 0.000 3.242", "Se -3.284 0.002 -0.130", "Se 1.640 -2.845 -0.130", "Se -1.640 -2.845 -0.130", "Se 1.644 2.843 -0.130", "Se -1.644 2.843 -0.130", "Se 3.284 0.002 -0.130", "Se -1.645 -0.950 -3.350", "Se 0.000 1.900 -3.350", "Se 1.645 -0.950 -3.350", "W 0.000 -3.823 1.531", "W 3.311 1.911 1.531", "W -3.311 1.911 1.531"]}, "lattice_strain": {"method": "r²SCAN+rVV10 in VASP 6.6.1 (our patched build): the doped cell's stress, less the undoped cell's and corrected for the plane waves' cutoff and the forces left on its atoms, over the host's stiffness. This is the strain that would free the cell, to first order, averaged over the dopant's orientations. It includes the free carriers' own effect. The bands below are at the undoped lattice, and the gap's further change is the undoped host's under this strain, in r²SCAN+rVV10.", "known_error": "Against measured lattices, for 17 dopants in Si, Ge, diamond, GaAs, GaSb and two oxides, the median error in the strain over the dopants' density was 0.25 Å³, or 9%, with every sign right, which passed our check. In those oxides, Nb's in SrTiO₃ was 1% too large, and Sn's in In₂O₃ 37% too small. It has no layered host. ", "mean_linear_strain_percent": -0.18, "by_axis_percent": {"across c": 0.097, "along c": -0.733}, "linear_strain_over_the_dopants'_density_ang3": -2.67, "gap's_further_change_eV": -0.036}, "bands": {"method": "Each method is a self-consistent run in VASP 6.6.1 (our patched build) on the structure above, with a Gaussian smearing of 0.08 eV and no spin–orbit coupling. Our own script unfolds its orbitals by projecting them on the host's Bloch states. A doped cell's band edge is where most of the weight of the host's edge state has gone, so the dopant's own states may lie in the gap beyond it. Where the dopant splits degenerate states, an edge or valley is the mean of those that fold onto one k-point of the cell. Changes are from the same cell with no dopant, and an edge's own shift is against the mean potential at the cores of the host's atoms beyond the dopant's neighbours. A share on an atom is that of the weight within all the atoms' spheres. Carriers count as free where over half of their orbital (or 35%, if that gives a whole number of them) lies on the host's few states nearest the edge, or nearly all on its nearest dozen, and the edge itself holds some. Two filled orbitals that share one such state evenly count as one. The plane waves reach 330 eV, with the PAW files P_GW, Se_GW and W_sv. The undoped host's Fermi surface for that many carriers comes from fine k-meshes of its primitive cell, in the same method, at 0 K, and gives the rigid bands' values. The unfolded band's shift and slope at 4 pairs of k-points then give the values with the dopant, and those with the same carriers in a uniform background in its place. Those points lie away from the array's Bragg planes, on HSE06's surface for the nearest of 0.5, 1, 2 or 3 carriers in the cell. An ordered array also slows an orbital just by mixing in the host's states that it folds nearby, as a random alloy wouldn't. So the slope is divided by that which the same mixture of up to 14 of the nearest would have in the rigid bands. The Fermi level and the edges keep the array's repulsion between those states, except among nearly level ones, whose mean is taken. The optical mass is ne²/ε₀ωp², with ωp unscreened, so a measured plasma edge lies lower by about √ε∞. It has no enhancement by phonons. None of these functionals has the carriers' dynamical screening, which narrows a real doped crystal's gap, and only the hybrid has part of their exchange.", "known_error": "The masses missed our check against measured plasma energies: for 10 pairs of host and dopant, HSE06's median error was 32%, and the meta-GGAs' 19 to 34%. In HSE06, Mo in In₂O₃ got no mass, and counts as a miss. P in Ge was within 1%, Sn in In₂O₃ about 10% too light, C in GaAs 45% too heavy, and Nb in SrTiO₃ 65% too light. Two labs' masses for Al in ZnO themselves differ by a factor of 1.8. The rise of the absorption edge, or of the Fermi level over the valence edge, missed our check: for 10 donors in oxides and GaN, HSE06's was always above the measured one, by a median of 0.24 eV, or 82%, and the meta-GGAs' by 0.23 to 0.29 eV. It had the right order in 39 of the 41 pairs of one lab's samples that differ by over 0.05 eV. The gap's narrowing by carriers missed our check: for Si in β-Ga₂O₃ and Zn in GaAs, HSE06 gave only about 12% of that inferred from measurements, and the meta-GGAs about 5%. In our tests on F in ZnO and Al in Si, a cutoff of 620 eV with finer grids moved the meta-GGAs' change of gap, Fermi level and mass by at most 1%. For Al in 54 atoms of Si, a finer k-mesh moved HSE06's by 3%, 1% and under 1%. The array's shape matters. For 147 dopants in two shapes of cell, scaled to one concentration, r²SCAN's change of gap differed by a median of 0.012 eV (28% of it), and for one in ten by over 0.04 eV, or more than its own size. Between two shapes of cell, for 120 donors and acceptors in r²SCAN, the dopant's effect on the Fermi level differed by a median of 0.006 eV (2% of its depth), and for one in ten by over 0.04 eV (9%). Its effect on the mass differed by under 4% of the mass for nine in ten. ", "HSE06, a screened hybrid": {"k_mesh": "2×2×2, shifted off Γ", "spin": "It was run without spin.", "outcome": "Each dopant gives 1 free hole to the host's valence band, or 6.7×10²⁰ cm⁻³.", "undoped_gap_eV": 1.497, "gap_change_eV": -0.138, "conduction_edge": {"shift_eV": 0.038, "weight_kept_percent": 99, "on_the_dopant_percent": 0.2}, "valence_edge": {"shift_eV": 0.175, "weight_kept_percent": 88, "on_the_dopant_percent": 5.8, "split_between": [{"shift_eV": -0.594, "weight_percent": 11}, {"shift_eV": 0.175, "weight_percent": 88}]}, "next_valleys": [{"band": "conduction", "at": "0.25 of the way from K to H", "from_the_edge_when_undoped_eV": 0.256, "change_eV": -0.031}, {"band": "valence", "at": "K", "from_the_edge_when_undoped_eV": 0.19, "change_eV": 0.1}], "free_holes": {"with_the_dopant": {"fermi_level_below_the_valence_edge_eV": 0.308, "fermi_level_below_the_conduction_edge_eV": 1.667, "optical_mass_in_electron_masses": 0.775, "unscreened_plasma_energy_eV": 1.09}, "undoped_in_a_uniform_background": {"gap_change_eV": -0.03, "fermi_level_below_the_valence_edge_eV": 0.31, "optical_mass_in_electron_masses": 0.733, "unscreened_plasma_energy_eV": 1.12}, "undoped_with_rigid_bands": {"fermi_level_below_the_valence_edge_eV": 0.295, "optical_mass_in_electron_masses": 0.754, "optical_mass_by_axis": {"across c": 0.662, "along c": 1.04}, "unscreened_plasma_energy_eV": 1.11, "states_at_the_fermi_level_per_eV_cm3": 5.2e+21}}, "band_at_the_fermi_surface": {"slope_over_the_undoped_band's": 0.97, "at_each_pair_of_k_points": [1.01, 1.01, 0.95, 0.95], "with_only_the_seven_nearest_put_down_to_the_array": 0.89, "with_the_array's_own_slowing": 0.83, "weight_kept_percent": 76, "on_the_dopant_percent": 6.5, "mostly_in_its_shell": "p", "on_the_replaced_atom_when_undoped_percent": 0.5}}, "r²SCAN, a meta-GGA": {"k_mesh": "5×5×5, through Γ", "spin": "It was started with a moment, and lost it.", "outcome": "Each dopant gives 1 free hole to the host's valence band, or 6.7×10²⁰ cm⁻³.", "undoped_gap_eV": 1.136, "gap_change_eV": -0.084, "conduction_edge": {"shift_eV": 0.033, "weight_kept_percent": 98, "on_the_dopant_percent": 0.2}, "valence_edge": {"shift_eV": 0.117, "weight_kept_percent": 89, "on_the_dopant_percent": 5.4, "split_between": [{"shift_eV": -0.564, "weight_percent": 10}, {"shift_eV": 0.117, "weight_percent": 89}]}, "next_valleys": [{"band": "conduction", "at": "0.25 of the way from K to H", "from_the_edge_when_undoped_eV": 0.255, "change_eV": -0.025}, {"band": "valence", "at": "K", "from_the_edge_when_undoped_eV": 0.225, "change_eV": 0.048}], "free_holes": {"with_the_dopant": {"fermi_level_below_the_valence_edge_eV": 0.286, "fermi_level_below_the_conduction_edge_eV": 1.338, "optical_mass_in_electron_masses": 0.879, "unscreened_plasma_energy_eV": 1.03}, "undoped_in_a_uniform_background": {"gap_change_eV": 0.008, "fermi_level_below_the_valence_edge_eV": 0.293, "optical_mass_in_electron_masses": 0.832, "unscreened_plasma_energy_eV": 1.06}, "undoped_with_rigid_bands": {"fermi_level_below_the_valence_edge_eV": 0.294, "optical_mass_in_electron_masses": 0.83, "optical_mass_by_axis": {"across c": 0.752}, "unscreened_plasma_energy_eV": 1.06, "states_at_the_fermi_level_per_eV_cm3": 5.3e+21}, "rigid_bands'_change_with_spin_orbit_coupling": {"fermi_level's_depth_eV": -0.056, "optical_mass_percent": -10}}, "band_at_the_fermi_surface": {"slope_over_the_undoped_band's": 0.94, "at_each_pair_of_k_points": [0.99, 0.97, 0.92, 0.92], "with_only_the_seven_nearest_put_down_to_the_array": 0.88, "with_the_array's_own_slowing": 0.82, "weight_kept_percent": 77, "on_the_dopant_percent": 6.1, "mostly_in_its_shell": "p", "on_the_replaced_atom_when_undoped_percent": 0.5}}, "TASK, a meta-GGA made for band gaps": {"k_mesh": "5×5×5, through Γ", "spin": "It was started with a moment, and lost it.", "outcome": "Each dopant gives 1 free hole to the host's valence band, or 6.7×10²⁰ cm⁻³.", "undoped_gap_eV": 1.395, "gap_change_eV": -0.099, "conduction_edge": {"shift_eV": 0.032, "weight_kept_percent": 98, "on_the_dopant_percent": 0.2}, "valence_edge": {"shift_eV": 0.132, "weight_kept_percent": 89, "on_the_dopant_percent": 5.4, "split_between": [{"shift_eV": -0.589, "weight_percent": 11}, {"shift_eV": 0.132, "weight_percent": 89}]}, "next_valleys": [{"band": "conduction", "at": "0.25 of the way from K to H", "from_the_edge_when_undoped_eV": 0.096, "change_eV": -0.021}, {"band": "valence", "at": "K", "from_the_edge_when_undoped_eV": 0.222, "change_eV": 0.055}], "free_holes": {"with_the_dopant": {"fermi_level_below_the_valence_edge_eV": 0.292, "fermi_level_below_the_conduction_edge_eV": 1.588, "optical_mass_in_electron_masses": 0.833}, "undoped_in_a_uniform_background": {"gap_change_eV": 0.004, "fermi_level_below_the_valence_edge_eV": 0.3, "optical_mass_in_electron_masses": 0.79, "unscreened_plasma_energy_eV": 1.08}, "undoped_with_rigid_bands": {"fermi_level_below_the_valence_edge_eV": 0.3, "optical_mass_in_electron_masses": 0.789, "optical_mass_by_axis": {"across c": 0.706, "along c": 1.04}, "unscreened_plasma_energy_eV": 1.08, "states_at_the_fermi_level_per_eV_cm3": 5.3e+21}}, "band_at_the_fermi_surface": {"slope_over_the_undoped_band's": 0.95, "at_each_pair_of_k_points": [0.99, 0.98, 0.92, 0.93], "with_only_the_seven_nearest_put_down_to_the_array": 0.88, "with_the_array's_own_slowing": 0.81, "weight_kept_percent": 75, "on_the_dopant_percent": 6.1, "mostly_in_its_shell": "p", "on_the_replaced_atom_when_undoped_percent": 0.5}}, "LAK, a meta-GGA made for gaps and bonding": {"k_mesh": "5×5×5, through Γ", "spin": "It was started with a moment, and lost it.", "outcome": "Each dopant gives 1 free hole to the host's valence band, or 6.7×10²⁰ cm⁻³.", "undoped_gap_eV": 1.201, "gap_change_eV": -0.087, "conduction_edge": {"shift_eV": 0.035, "weight_kept_percent": 98, "on_the_dopant_percent": 0.2}, "valence_edge": {"shift_eV": 0.122, "weight_kept_percent": 90, "on_the_dopant_percent": 4.8, "split_between": [{"shift_eV": -0.612, "weight_percent": 9}, {"shift_eV": 0.123, "weight_percent": 90}]}, "next_valleys": [{"band": "conduction", "at": "0.25 of the way from K to H", "from_the_edge_when_undoped_eV": 0.262, "change_eV": -0.022}, {"band": "valence", "at": "K", "from_the_edge_when_undoped_eV": 0.222, "change_eV": 0.053}], "free_holes": {"with_the_dopant": {"fermi_level_below_the_valence_edge_eV": 0.296, "fermi_level_below_the_conduction_edge_eV": 1.409, "optical_mass_in_electron_masses": 0.841}, "undoped_in_a_uniform_background": {"gap_change_eV": 0.001, "fermi_level_below_the_valence_edge_eV": 0.302, "optical_mass_in_electron_masses": 0.801, "unscreened_plasma_energy_eV": 1.08}, "undoped_with_rigid_bands": {"fermi_level_below_the_valence_edge_eV": 0.3, "optical_mass_in_electron_masses": 0.801, "optical_mass_by_axis": {"across c": 0.728, "along c": 1.0}, "unscreened_plasma_energy_eV": 1.08, "states_at_the_fermi_level_per_eV_cm3": 5.2e+21}}, "band_at_the_fermi_surface": {"slope_over_the_undoped_band's": 0.95, "at_each_pair_of_k_points": [0.99, 0.97, 0.94, 0.94], "with_only_the_seven_nearest_put_down_to_the_array": 0.89, "with_the_array's_own_slowing": 0.84, "weight_kept_percent": 79, "on_the_dopant_percent": 5.5, "mostly_in_its_shell": "p", "on_the_replaced_atom_when_undoped_percent": 0.5}}}, "run_times": ["PBEsol relaxation of a doped cell in VASP, 6 runs (72 atoms): 379 to 1,334 s each on 8 vCPUs (AMD EPYC, Intel Xeon).", "r²SCAN+rVV10 relaxation of a doped cell in VASP, 3 runs (72 atoms): 1,123 to 2,495 s each on 32 vCPUs (AMD EPYC).", "r²SCAN bands of the doped cell in VASP, 2 runs (72 atoms): 1,361 to 3,106 s each on 32 vCPUs (AMD EPYC).", "r²SCAN+rVV10 stress of the doped cell in VASP (72 atoms): 3,014 s on 32 vCPUs (Intel Xeon).", "r²SCAN+rVV10 stress of the undoped cell in VASP (72 atoms): 1,386 s on 32 vCPUs (AMD EPYC).", "r²SCAN bands of the undoped cell in VASP (72 atoms): 1,111 s on 32 vCPUs (Intel Xeon).", "r²SCAN bands of the undoped cell with carriers in a uniform background in VASP (72 atoms): 1,210 s on 32 vCPUs (AMD EPYC).", "TASK bands of the doped cell in VASP (72 atoms): 3,689 s on 32 vCPUs (Intel Xeon).", "TASK bands of the undoped cell in VASP (72 atoms): 969 s on 32 vCPUs (AMD EPYC).", "TASK bands of the undoped cell with carriers in a uniform background in VASP (72 atoms): 1,199 s on 32 vCPUs (AMD EPYC).", "LAK bands of the doped cell in VASP (72 atoms): 2,470 s on 32 vCPUs (AMD EPYC).", "LAK bands of the undoped cell in VASP (72 atoms): 1,109 s on 32 vCPUs (AMD EPYC).", "LAK bands of the undoped cell with carriers in a uniform background in VASP (72 atoms): 883 s on 32 vCPUs (AMD EPYC).", "HSE06 bands of the doped cell in VASP (72 atoms): 10,758 s on 32 vCPUs (AMD EPYC).", "HSE06 bands of the undoped cell in VASP (72 atoms): 11,170 s on 32 vCPUs (AMD EPYC).", "HSE06 bands of the undoped cell with carriers in a uniform background in VASP (72 atoms): 10,249 s on 32 vCPUs (AMD EPYC)."]}